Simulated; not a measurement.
{"material": "P-3m1 Ca(OH)₂(0001) on Im-3m Fe(111)", "what": "A dielectric film's permittivity, and the inverse capacitance of its ideal interface, calculated in r²SCAN+rVV10", "check_against_measurements": "The interface capacitance from this method failed its check against measurements, so it is only an ideal, abrupt interface's and shouldn't be taken for a real device's. On six measured capacitors it did worse than guessing, being about 60 m²/F too low for two of amorphous Al₂O₃, for which sapphire stood in, and from 7 too low to 9 too high for the others. The permittivities were far better than guessing, but also missed the bars that were set beforehand: the static one through a few crystals with soft modes, and the electronic one narrowly.", "cell": {"method": "Both lattices are from r²SCAN+rVV10 in VASP, and the electrode is strained to fit the film. This is the pair's smallest fit, whose faces needn't be those that would grow. The learned potential PET-MAD, with D3's dispersion, relaxed 32 placings and chose the endings and how the two lie. The potential has no spin, so it held the electrode rigid, with stand-ins for any Fe or Co. r²SCAN+rVV10 in our DFT code then relaxed the stack to 0.01 eV/Å, within any symmetry that it nearly had, and with the electrode's last 3 Å held where that potential left it. In DFT the electrode started as a ferromagnet. It wasn't searched for unstable modes, and nothing tests whether the two would react.", "film": {"bulk_lattice_lengths_A": [3.573, 3.573, 4.729], "atoms": 100, "thickness_between_outer_atoms_A": 23.1, "plane_at_the_interface_before_relaxing": "4 H"}, "electrode": {"bulk_lattice_lengths_A": [2.855, 2.855, 2.855], "atoms": 36, "thickness_between_outer_atoms_A": 8.8, "plane_at_the_interface_before_relaxing": "3 Fe", "strain_in_the_plane": "+2.2% and +2.2%"}, "shortest_distance_across": "2.12 Å, from the electrode's Fe to the film's H"}, "definitions": "The permittivity is along the film's normal. For a film of thickness t, 1/C per area is t/(ε ε₀) plus this one interface's inverse capacitance, and a capacitor's other interface adds its own. t counts from where the film would begin if all its atoms had the density of its middle, and each Å by which that plane is moved into the film adds 11.29/ε m²/F. A negative value only means that the film acts thinner than t. The added oxide thickness is the same quantity in Å of SiO₂. The electrode's imperfect screening is included. A small part of that, the Fermi level's rise within its bands, was worked out from its levels outside the program. Here t counts from 0.85 Å above the electrode's highest atom. Our DFT code's own output counts t from the input's dielectric_boundary, midway between the two sides, and lacks that small part, so it prints another value.", "with_relaxed_ions": {"method": "r²SCAN+rVV10, on 4×4 k-points with 0.15 eV of Gaussian smearing. A charged sheet over the film draws in 3×10¹² holes per cm², and the values come from a straight line through the potential's change in the film. The ions relax in its field, at 0 K, with the film free along its normal and in shear but clamped in its plane. Constant forces cancel those that the first relaxation left. Electrons were tried first, with frozen ions, and gave no value.", "program": "Our DFT code (PAW, 500 eV)", "known_error": "The permittivity was a median of 4% from measurements at room temperature, on 39 crystals, but four of the five measured above 30 came out 18 to 110% too high. The inverse capacitance failed its check, and in trials on about 40 stacks a thicker film, a tighter relaxation or an electrode's finer k-mesh moved it by up to 0.8 m²/F, but for one that then fell into another structure.", "moment_of_the_cell_bohr_magnetons": 101.1, "errors_from_the_lines_bend_and_any_leak_alone": {"permittivity": 0.007, "inverse_capacitance_m2_per_F": 0.05}, "static_permittivity": 4.31, "inverse_interface_capacitance_m2_per_F": -4.5, "added_oxide_thickness_A": -1.5}, "with_frozen_ions": {"method": "r²SCAN+rVV10, on 4×4 k-points with 0.15 eV of Gaussian smearing. A charged sheet over the film draws in 3×10¹² holes per cm², and the values come from a straight line through the potential's change in the film. The ions are frozen. Electrons were tried first, with frozen ions, and gave no value.", "program": "Our DFT code (PAW, 500 eV)", "known_error": "The permittivity was 5% too high on average, against 36 measured crystals. This inverse capacitance wasn't compared with measurements. A k-mesh twice as fine moved it by up to 0.3 m²/F on ten electrodes. VASP repeated it within 0.5 on five of the six stacks that had a value in both codes.", "moment_of_the_cell_bohr_magnetons": 101.1, "errors_from_the_lines_bend_and_any_leak_alone": {"permittivity": 0.002, "inverse_capacitance_m2_per_F": 0.04}, "electronic_permittivity": 2.49, "inverse_interface_capacitance_m2_per_F": -1.9, "added_oxide_thickness_A": -0.7}, "bulk_crystal": {"method": "The dielectric response of the film's bulk crystal in r²SCAN+rVV10, along the film's normal, at 0 K and in a fixed cell", "program": "our DFT code", "known_error": "Against measurements, the electronic value was 5% too high on average (41 crystals). The static one was a median of 5% off (43), but up to 60% too high where a mode is soft, and over three times too high in rutile.", "warnings": ["Some of these results are doubtful; see the notes after them."], "pressure_at_this_lattice_GPa": 0.1, "static_permittivity": 4.34, "electronic_permittivity": 2.49, "notes_on_the_results": {"warnings": ["The static dielectric tensor may be off by 0.2% because a polar mode is soft. Rerun with .accuracy('high') and without any SCF tolerance, then compare the two tensors."]}}, "structure": {"about": "As relaxed above. The first 100 atoms are the film's.", "cell_in_the_plane_A": [[7.145, 0.0], [-3.573, 6.188]], "symbols": "H O Ca O H H O Ca O H H O Ca O H H O Ca O H H O Ca O H H O Ca O H H O Ca O H H O Ca O H H O Ca O H H O Ca O H H O Ca O H H O Ca O H H O Ca O H H O Ca O H H O Ca O H H O Ca O H H O Ca O H H O Ca O H H O Ca O H H O Ca O H Fe Fe Fe Fe Fe Fe Fe Fe Fe Fe Fe Fe Fe Fe Fe Fe Fe Fe Fe Fe Fe Fe Fe Fe Fe Fe Fe Fe Fe Fe Fe Fe Fe Fe Fe Fe", "positions_A": "1.79 1.03 39.18; 1.79 1.03 38.22; -3.57 6.19 37.09; 0.01 2.06 35.95; 0.01 2.06 34.98; 1.79 1.03 34.43; 1.79 1.03 33.47; 0.01 0.00 32.33; 0.01 2.06 31.18; 0.01 2.06 30.22; 1.79 1.03 29.67; 1.79 1.03 28.71; 0.01 0.00 27.57; 0.01 2.06 26.43; 0.01 2.06 25.46; 1.79 1.03 24.92; 1.79 1.03 23.95; 0.01 0.00 22.81; 0.01 2.06 21.68; 0.01 2.06 20.71; 1.93 0.95 20.13; 1.84 0.98 19.17; -0.01 -0.01 18.11; 0.01 2.06 17.15; 0.01 2.06 16.17; 0.01 4.13 39.18; 0.01 4.13 38.22; -1.78 3.09 37.09; -1.78 5.16 35.95; -1.78 5.16 34.98; 0.01 4.13 34.43; 0.01 4.13 33.47; -1.78 3.09 32.33; -1.78 5.16 31.18; -1.78 5.16 30.22; 0.01 4.13 29.67; 0.01 4.13 28.71; -1.78 3.09 27.57; -1.78 5.16 26.43; -1.78 5.16 25.46; 0.01 4.13 24.92; 0.01 4.13 23.95; -1.78 3.09 22.81; -1.78 5.16 21.67; -1.80 5.16 20.70; 0.01 4.29 20.13; 0.02 4.19 19.17; -1.78 3.11 18.11; -1.87 5.23 16.82; -1.60 4.67 16.05; 5.37 1.03 39.18; 5.37 1.03 38.22; 0.01 6.19 37.09; 3.58 2.06 35.95; 3.58 2.06 34.98; 5.37 1.03 34.43; 5.37 1.03 33.47; 3.58 0.00 32.33; 3.58 2.06 31.18; 3.58 2.06 30.22; 5.37 1.03 29.67; 5.37 1.03 28.71; 3.58 0.00 27.57; 3.58 2.06 26.43; 3.58 2.06 25.46; 5.36 1.03 24.92; 5.37 1.03 23.95; 3.58 0.00 22.82; 3.58 2.06 21.67; 3.59 2.08 20.70; 5.23 0.95 20.13; 5.30 1.01 19.17; 3.58 0.00 17.89; 3.69 2.11 16.82; 3.07 2.15 16.05; 3.58 4.13 39.18; 3.58 4.13 38.22; 1.79 3.09 37.09; 1.79 5.16 35.95; 1.79 5.16 34.98; 3.58 4.13 34.43; 3.58 4.13 33.47; 1.79 3.09 32.33; 1.79 5.16 31.18; 1.79 5.16 30.22; 3.58 4.13 29.67; 3.58 4.13 28.71; 1.79 3.09 27.57; 1.79 5.16 26.43; 1.79 5.16 25.46; 3.58 4.13 24.91; 3.58 4.13 23.95; 1.79 3.09 22.81; 1.79 5.16 21.67; 1.80 5.14 20.70; 3.58 4.13 20.23; 3.58 4.13 19.26; 1.81 3.09 18.11; 1.78 5.04 16.82; 2.13 5.56 16.05; 2.39 2.06 6.00; 3.58 0.00 6.80; 4.77 2.06 7.61; 2.39 2.06 8.41; 3.58 0.00 9.23; 4.77 2.06 10.04; 2.39 2.06 10.88; 3.58 0.00 11.66; 4.77 2.06 12.48; 2.39 2.07 13.42; 3.58 0.00 14.00; 4.80 2.03 14.83; -1.18 4.13 6.00; 0.01 2.06 6.80; 1.20 4.13 7.61; -1.18 4.13 8.41; 0.01 2.06 9.23; 1.20 4.12 10.04; -1.19 4.13 10.88; 0.01 2.06 11.65; 1.19 4.13 12.48; -1.20 4.12 13.42; 0.01 2.06 13.98; 1.15 4.12 14.83; 5.96 0.00 6.00; 3.58 4.13 6.80; 1.20 0.00 7.61; 5.96 0.00 8.41; 3.58 4.13 9.25; 1.20 0.00 10.04; 5.96 0.00 10.88; 3.58 4.13 11.68; 1.20 0.00 12.48; 5.97 -0.01 13.42; 3.58 4.13 14.06; 1.21 0.04 14.83"}, "run_times": ["structure search with the learned potential PET-MAD and D3 (136 atoms): 414 s on 16 vCPUs (AMD EPYC).", "r²SCAN+rVV10 relaxation of the stack in our DFT code (136 atoms): 632 s on 16 vCPUs (AMD EPYC).", "r²SCAN+rVV10 gating of the stack with frozen ions in our DFT code, 2 runs (136 atoms): 1,192 to 1,216 s each on 16 vCPUs (AMD EPYC).", "r²SCAN+rVV10 gating of the stack with relaxed ions in our DFT code (136 atoms): 1,252 s on 32 vCPUs (AMD EPYC).", "r²SCAN+rVV10 dielectric response of the bulk crystal in our DFT code (5 atoms): 19 s on 16 vCPUs (AMD EPYC)."]}